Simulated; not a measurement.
{"formula": "CsBeTiTe3", "space_group": "P2_1/m", "property": "magnetic ground state among collinear orders", "method": {"name": "r²SCAN+rVV10", "program": "dft", "known_error": "On metals with no moment on V to Ni or in an f shell in our tests, it told rightly whether a magnet has a net moment or is an antiferromagnet in 4 of 7, gave moments to 7 of 18 that have no magnetic order, and made weak magnets' moments several times too large. Its competing phases and elements may have used any of our builds. Put on one zero, their energies agreed within 0.13 meV per atom in nine of ten, but about one magnetic run in fifty ended in another state."}, "notes": ["The moments are spins alone, and a site's is that within a sphere whose radius is about 0.4 of its atom's shortest bond.", "A label such as Te2 counts that element's sites, in the structure's order.", "The values with spin–orbit coupling rest on a further run, with no atom moved and the spins started along c. All the others leave it out.", "The polarisation is averaged over about 0.1 eV.", "r²SCAN+rVV10 can give a metal moments that are too large, or that the real one lacks, and can choose the wrong order."], "caution": "Some of these results are doubtful; see the notes after them.", "structure": {"cell": {"a": 10.129, "b": 4.037, "c": 10.346, "beta": 115.67}, "sites": [["Cs", "2e", 0.2017, 0.25, 0.2411], ["Be", "2e", 0.0777, 0.25, 0.5975], ["Ti", "2e", 0.6427, 0.25, 0.1223], ["Te", "2e", 0.1467, 0.25, 0.8535], ["Te", "2e", 0.522, 0.25, 0.8294], ["Te", "2e", 0.8056, 0.25, 0.4508]], "relaxed_in": "r²SCAN+rVV10", "starting_structure": "a calculated one from the Alexandria database"}, "values": {"magnetic_order": "ferromagnetic", "kind_of_order_is_decided_in_this_method": false, "net_moment_μB_per_formula_unit": 1.0, "magnetisation_T": 0.061, "site_moments_μB": {"Ti": 0.91, "Te2": -0.06}, "spin_polarisation_at_fermi_level_percent": 100, "whole_band_gap_of_the_insulating_spin_eV": 0.86, "with_spin_orbit": {"sizes_of_spin_moments_μB": {"Ti": 0.91}, "net_spin_moment_μB_per_formula_unit": 1.0}, "without_it_on_the_same_k_points": {"sizes_of_spin_moments_μB": {"Ti": 0.91}, "net_spin_moment_μB_per_formula_unit": 1.0}, "list_of_orders": [{"order": "parallel spins", "energy_meV_per_magnetic_atom": 0}, {"order": "spins opposed in none of the Ti–Ti pairs at 3.54 Å, none at 8.28 Å and all at 8.87 Å", "energy_meV_per_magnetic_atom": 0.3}, {"order": "spins opposed in none of the Ti–Ti pairs at 3.54 Å, all at 8.28 Å and none at 8.87 Å", "energy_meV_per_magnetic_atom": 1.0}, {"order": "spins opposed in none of the Ti–Ti pairs at 3.54 Å, all at 8.28 Å and all at 8.87 Å", "energy_meV_per_magnetic_atom": 1.3}, {"order": "spins opposed in all of the Ti–Ti pairs at 3.54 Å, none at 8.28 Å and all at 8.87 Å (0.7 μB on Ti)", "energy_meV_per_magnetic_atom": 140}]}, "ground_state": {"method": "r²SCAN+rVV10", "program": "dft", "energy_above_hull_meV_per_atom": 29}, "notes_on_the_results": {"notes": ["By their coarse meshes of k-points, the list's energies can be several meV off.", "The magnetic order is undecided, since the lowest states are too close to rank with confidence. One of them has opposed spins and no net moment, and the values are for another.", "This is the lowest state found from 12 collinear starts. The list's distances and energies, per Ti, are from rougher runs with fewer k-points, on the structure relaxed from parallel spins. With the full k-points, and relaxed only where that promised a gain, the best other state lies 0.3 meV per Ti higher. The list leaves out further states, from +59 up.", "It is a half-metal, with its gap in the minority spin.", "The ground state's bands, in r²SCAN+rVV10, touch or overlap only slightly, and that functional can close a real gap."]}}